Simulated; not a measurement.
{"formula": "LaMo3(BO3)4", "space_group": "R32", "property": "band gap and magnetic moments under pressure", "method": {"name": "r²SCAN+U (U = 2.7 eV on Mo), from cells of slightly less and more volume with the shape and atoms relaxed, at 0 K", "program": "dft", "known_error": "In our tests of r²SCAN on nine mostly stiff crystals without moments, the gap's dE/d ln V was on average 1.0 eV from the measured one and its dE/dP 7 meV per GPa, though a soft crystal's error per GPa can be many times that, and those tests say nothing of a magnet's slopes."}, "notes": ["The remaining notes are on the crystal's structure and ground state.", "The gap in r²SCAN+U may be too narrow, but a U on Mo or W can also open a gap in a crystal that is really a metal.", "r²SCAN+U can choose the wrong magnetic order, or give one to a crystal that really has none."], "caution": "The crystal's structure or ground state is in some doubt; see the notes after the results.", "values": {"gap_slope_with_pressure_meV_per_GPa": 10.6, "gap_slope_with_log_volume_eV": -1.66, "least_direct_gap_slope_with_log_volume_eV": -1.57, "log_moment_slope_with_log_volume": 0.21, "hydrostatic_bulk_modulus_GPa": 156}, "structure": {"cell": {"a": 9.876, "c": 8.031}, "sites": [["La", "3a", 0, 0, 0], ["Mo", "9d", 0.5529, 0, 0], ["B", "3b", 0, 0, 0.5], ["B", "9e", 0.4443, 0, 0.5], ["O", "9e", 0.5847, 0, 0.5], ["O", "9e", 0.8608, 0, 0.5], ["O", "18f", 0.0231, 0.2149, 0.1783]], "relaxed_in": "r²SCAN+U (U = 2.7 eV on Mo)", "starting_structure": "a calculated one from the Alexandria database"}, "ground_state": {"method": "r²SCAN+U", "program": "dft", "energy_above_hull_meV_per_atom": 27, "band_gap_eV": 3.91, "magnetic_order": "antiferromagnetic"}, "notes_on_the_results": {"notes": ["With 2% less and more volume (steps of 0.02 in ln V), and the shape and atoms relaxed, in the same magnetic order, the pressure changes by +3.22 and −3.02 GPa, which is a bulk modulus of 156 GPa. Each 1% of volume changes a by 0.14% and c by 0.71%.", "The r²SCAN+U gap changes by +32 meV when squeezed and by −35 meV when stretched, so dE/d ln V is −1.66 eV and dE/dP is 10.6 meV per GPa.", "The least direct gap changes by +30 meV when squeezed and by −33 meV when stretched, so its dE/d ln V is −1.57 eV and its dE/dP is 10.0 meV per GPa.", "The integral of the spin density's size, which is 0.45 μB per atom, changes by −0.43% when squeezed and by +0.41% when stretched, so d ln m/d ln V is 0.21.", "The remaining notes are on the crystal's structure and ground state.", "A U works against bonds between atoms of Mo or W, and favours moments in their place: in our tests with r²SCAN, it removed the pairs of MoO₂'s measured structure, and took the real La₂Mo₂O₇ from 9 to 67 meV per atom above the hull. Here such atoms have moments and lie near enough to bond, so those moments, the structure and any gap may be false, and the crystal may seem more stable than it is."]}, "run_times": {"this_property": ["r²SCAN+U relaxation in a fixed cell, 7 runs (40 atoms, 96 k-points, spin-polarised): from 75 s (2 steps) to 3.0 min (5 steps) on 16 vCPUs (AMD EPYC), summing to 13 min.", "r²SCAN+U single point with band energies, 3 runs (40 atoms, 96 k-points, bands at 54 k-points, spin-polarised): 82 s to 2.0 min each on 16 vCPUs (AMD EPYC), summing to 4.8 min.", "Together these used 4.8 vCPU-hours."]}}